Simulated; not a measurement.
{"formula": "Sc2Ga3Sn3", "space_group": "Pmmm", "property": "relaxed structure and formation energy", "method": {"name": "r²SCAN", "program": "dft", "known_error": "On alloys and other crystals with few anions or none in our tests, it missed measured formation enthalpies by 0.05 eV per atom and volumes by 1.5% on average. Its competing phases and elements may have used any of our builds. Put on one zero, their energies agreed within 0.13 meV per atom in nine of ten, but about one magnetic run in fifty ended in another state."}, "notes": ["The values with spin–orbit coupling rest on a further run, with no atom moved. All the others leave it out.", "The hull is built from a list of measured and predicted phases of these elements, in the same method. Most of those were relaxed by a learned potential and then loosely by DFT, which in a few left the potential's cell as it was.", "In our tests the cohesive energies of 22 transition metals missed by 0.4 eV per atom on average, and a compound carries its elements' errors in proportion.", "The states at the Fermi level are averaged over about 0.1 eV.", "A label such as Ga1 counts that element's sites, in the structure's order.", "The formation energy is relative to hcp Sc (ferromagnetic in r²SCAN, unlike the real metal; the moments lower that metal by about 40 meV per Sc atom), α-Ga and grey Sn.", "Our list of phases has no other structure of this formula, so none was compared.", "r²SCAN puts grey tin, the reference for Sn, about 0.1 eV per atom too far below white tin, the metal (against the real difference in Mehl et al., arXiv:2010.07168). So a metal's formation energy can be about 0.1 eV too high for each Sn atom, as our fit to measured intermetallics also finds, with a wide scatter. That changes its energy above the hull only where elemental Sn is a competing phase."], "values": {"formation_energy_eV_per_atom": -0.331, "energy_above_hull_meV_per_atom": 109, "cohesive_energy_eV_per_atom": 3.63, "band_gap_eV": 0.0, "states_at_fermi_level_per_eV_per_atom": 0.42, "unenhanced_sommerfeld_coefficient_mJ_per_K2_per_mol_of_atoms": 1.0, "density_g_per_cm3": 6.54, "volume_Å3_per_atom": 20.78, "magnetic_order": "none", "formation_energy_with_spin_orbit_eV_per_atom": -0.331, "band_gap_with_spin_orbit_eV": 0.0, "states_at_fermi_level_with_spin_orbit_per_eV_per_atom": 0.42, "dimensions_of_bonding": 3, "is_polar": false, "nearest_neighbours_Å": {"Ga–Sn": 3.0, "Ga–Ga": 3.02, "Sc–Ga": 3.02, "Sn–Sn": 3.02}, "neighbours": {"Sc": "6 Ga (4 at 3.02 and 2 at 3.03 Å) and 6 Sn (2 at 3.05, 2 at 3.19 and 2 at 3.21 Å) [cuboctahedron]", "Ga1": "4 Ga at 3.02 Å, 4 Sn at 3.02 Å and 4 Sc at 3.03 Å [cuboctahedron]", "Ga2": "6 Sn (2 at 3.00, 2 at 3.22 and 2 at 3.25 Å), 2 Ga at 3.02 Å and 4 Sc at 3.02 Å [cuboctahedron]", "Sn1": "4 Sn at 3.02 Å, 4 Sc at 3.19 Å and 4 Ga at 3.25 Å [cuboctahedron]", "Sn2": "8 Ga (4 at 3.00 and 4 at 3.02 Å) and 4 Sc at 3.05 Å [cuboctahedron]", "Sn3": "4 Sn at 3.02 Å, 4 Sc at 3.21 Å and 4 Ga at 3.22 Å [cuboctahedron]"}, "lowest_mixture_of_other_formulas": [{"formula": "ScGa2", "space_group": "Imma", "share_of_atoms": 0.562, "formation_energy_eV_per_atom": -0.624, "structure_is_from": "the Materials Project"}, {"formula": "Sn", "share_of_atoms": 0.25}, {"formula": "ScSn2", "space_group": "I4_1/amd", "share_of_atoms": 0.188, "formation_energy_eV_per_atom": -0.473, "structure_is_from": "the Materials Project"}], "energy_above_that_mixture_meV_per_atom": 109}, "structure": {"cell": {"a": 4.241, "b": 4.31, "c": 9.095}, "sites": [["Sc", "2q", 0, 0, 0.2381], ["Ga", "1b", 0.5, 0, 0], ["Ga", "2t", 0.5, 0.5, 0.2332], ["Sn", "1d", 0.5, 0, 0.5], ["Sn", "1e", 0, 0.5, 0], ["Sn", "1g", 0, 0.5, 0.5]], "relaxed_in": "r²SCAN", "before_relaxation": {"source": "a calculated one from the Alexandria database", "space_group": "Pmmm", "cell": {"a": 4.235, "b": 4.303, "c": 9.319}, "sites": [["Sc", "2q", 0, 0, 0.2355], ["Ga", "1b", 0.5, 0, 0], ["Ga", "2t", 0.5, 0.5, 0.2345], ["Sn", "1d", 0.5, 0, 0.5], ["Sn", "1e", 0, 0.5, 0], ["Sn", "1g", 0, 0.5, 0.5]]}}, "notes_on_the_results": {"notes": ["DFT reaches this structure both by itself and after a learned potential has taken the relaxation's first steps. No distortion of lower symmetry was looked for, except any that an order of spins or orbitals brings, so the crystal may be unstable against one.", "No lower state came from starting with parallel or opposed spins."]}, "run_times": {"relaxation_and_ground_state": ["The learned potential PET-MAD, first guess at the structure, which DFT may not use (8 atoms): 13 s on 4 vCPUs (AMD EPYC).", "r²SCAN single point, 10 runs (8 atoms): from 9 s (216 k-points, light settings) to 44 s (512 k-points) on 4 vCPUs (Intel Xeon), summing to 2.9 min.", "r²SCAN single point, 4 runs (16 atoms, spin-polarised, light settings): from 12 s (96 k-points) to 16 s (112 k-points) on 16 vCPUs (Intel Xeon), summing to 56 s.", "r²SCAN relaxation, 2 runs (8 atoms): 11 s (216 k-points, 9 steps) and 21 s (512 k-points, 4 steps) on 16 vCPUs (Intel Xeon).", "r²SCAN relaxation (8 atoms, 100 k-points, 5 steps): 14 s on 4 vCPUs (Intel Xeon).", "r²SCAN single point with band energies (8 atoms, 294 k-points, bands at 246 k-points): 17 s on 16 vCPUs (Intel Xeon).", "r²SCAN single point with density of states (8 atoms, 120 k-points, 960-point k-mesh for the density of states): 19 s on 4 vCPUs (Intel Xeon).", "r²SCAN+SOC single point with density of states (8 atoms, 120 k-points, 960-point k-mesh for the density of states): 20 s on 16 vCPUs (AMD EPYC).", "Together these used 48 vCPU-minutes."]}}